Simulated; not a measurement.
{"formula": "CuInSeS", "space_group": "Cc", "property": "spontaneous polarisation and its reversal", "method": {"name": "r²SCAN, with a search for a non-polar structure from which the Berry phase could be followed, at 0 K", "program": "The DFT code, with our own scripts for that search", "known_error": "The error of these figures isn't known, since our tests against measurement counted no such run."}, "notes": ["Of six far references that were found, DFT was given only the two that a learned potential, PET-OMat, chose after relaxing each itself. No value here is the potential's.", "References were sought only in the crystal's primitive cell. An antipolar order that needs a larger cell wasn't tried, and could lie far lower, even below the crystal.", "The search can miss a real ferroelectric, as in our tests it did NaNO₂, which reverses by turning its groups.", "The remaining notes are on the crystal's structure and ground state.", "r²SCAN puts Cu's and Ag's filled d levels too high, so such a compound's gap is typically 0.6 to 1.1 eV too narrow, and can close."], "caution": "Some of these results are doubtful; see the notes after them.", "structure": {"cell": {"a": 8.006, "b": 8.007, "c": 6.958, "beta": 125.06}, "sites": [["Cu", "4a", 0, 0.1088, 0], ["In", "4a", 0.0193, 0.3709, 0.4992], ["Se", "4a", 0.3713, 0.1419, 0.2489], ["S", "4a", 0.401, 0.3873, 0.7497]], "relaxed_in": "r²SCAN", "starting_structure": "a calculated one from the Open Quantum Materials Database"}, "values": {"spontaneous_polarisation_μC_per_cm2": null, "switching_barrier_upper_bound_meV_per_atom": null, "polar_well_depth_upper_bound_meV_per_atom": null, "ideal_switching_field_upper_bound_MV_per_cm": null}, "ground_state": {"method": "r²SCAN", "program": "dft", "energy_above_hull_meV_per_atom": 2, "magnetic_order": "none"}, "notes_on_the_results": {"notes": ["This run failed a check, so its figures are only in these notes, as calculated, and aren't given as values. The non-polar structure that was found is so distant that, without a firm path to it, it says little of the polar well.", "No polarisation or barrier is given. The reference is a non-polar structure halfway to the reversed crystal, but it has no gap, or one under 0.15 eV, in r²SCAN (whose gaps are usually too narrow). Each atom is taken straight to a nearby place of its kind in the reversed copy, so routes on which a group turns far, and most on which layers slide, aren't tried.", "Relaxed with its symmetry held, the reference has space group C2/c, and came out 420 meV per atom above the crystal.", "With its own axes and origin, it has a = 7.794 Å, b = 7.325 Å, c = 7.196 Å and beta = 119°, with Cu at 4a (0, 0, 0), In at 4b (0, 0.5, 0), Se at 4e (0, 0.2523, 0.25) and S at 4e (0, 0.8193, 0.25).", "The reference lies so high that it says little of how firmly the crystal is polar, and no depth is given for the polar well.", "The search found only far references, which take a large shear, or a shift of over 1.2 Å for some atom or 0.56 Å as a root mean square. A real crystal may well not switch by so long a route."]}, "run_times": {"this_property": ["The learned potential PET-OMat, screening of polarisation-switching paths (8 atoms, 6 paths): 27 s on 4 vCPUs (AMD EPYC).", "r²SCAN relaxation, 5 runs (8 atoms): from 23 s (225 k-points, 7 steps) to 52 s (120 k-points, 25 steps) on 16 vCPUs (Intel Xeon), summing to 3.0 min.", "r²SCAN single point (8 atoms, 540 k-points): 15 s on 16 vCPUs (Intel Xeon).", "Together these used 53 vCPU-minutes."]}}